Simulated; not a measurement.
{"formula": "C8H22I4N2Pb", "space_group": "P2_1/c", "property": "band gap under pressure", "method": {"name": "r²SCAN+rVV10, from cells of slightly less and more volume with the shape and atoms relaxed, at 0 K", "program": "dft", "known_error": "In our tests of r²SCAN on nine mostly stiff crystals without moments, the gap's dE/d ln V was on average 1.0 eV from the measured one and its dE/dP 7 meV per GPa, though a soft crystal's error per GPa can be many times that."}, "notes": ["Its molecules, chains or layers are only weakly bound to one another, so the modulus, and any slope per GPa, is rough.", "The slopes leave out spin–orbit coupling, which can change them.", "The remaining notes are on the crystal's structure and ground state.", "Without spin–orbit coupling, the gap in r²SCAN+rVV10 of a halide of Tl or Pb is typically about 10% too narrow.", "With spin–orbit coupling a gap in r²SCAN+rVV10 is usually too narrow, so it needn't be nearer the real one than the gap without."], "caution": "Some of these results are doubtful; see the notes after them.", "values": {"gap_slope_with_pressure_meV_per_GPa": -46.1, "gap_slope_with_log_volume_eV": 0.55, "least_direct_gap_slope_with_log_volume_eV": 0.55, "hydrostatic_bulk_modulus_GPa": 12.0}, "structure": {"cell": {"a": 13.538, "b": 8.207, "c": 9.015, "beta": 106.07}, "sites": [["N", "4e", 0.2051, 0.0134, 0.4968], ["H", "4e", 0.1465, 0.5349, 0.0355], ["H", "4e", 0.185, 0.4911, 0.878], ["H", "4e", 0.212, 0.1353, 0.5278], ["H", "4e", 0.2882, 0.7045, 0.0404], ["H", "4e", 0.2855, 0.5815, 0.2937], ["H", "4e", 0.3576, 0.5332, 0.0024], ["H", "4e", 0.3501, 0.0909, 0.7528], ["H", "4e", 0.4358, 0.7564, 0.2908], ["H", "4e", 0.4318, 0.6299, 0.5415], ["H", "4e", 0.4431, 0.1632, 0.9745], ["H", "4e", 0.502, 0.5861, 0.2492], ["Pb", "2a", 0, 0, 0], ["C", "4e", 0.3037, 0.5752, 0.0647], ["C", "4e", 0.3426, 0.541, 0.2361], ["C", "4e", 0.4452, 0.6245, 0.3087], ["C", "4e", 0.4875, 0.5896, 0.4812], ["I", "4e", 0.0458, 0.6808, 0.2102], ["I", "4e", 0.2421, 0.0702, 0.1247]], "relaxed_in": "r²SCAN+rVV10", "starting_structure": "a measured one from the Crystallography Open Database"}, "ground_state": {"method": "r²SCAN+rVV10", "program": "dft", "energy_above_hull_meV_per_atom": 44, "band_gap_eV": 2.52, "band_gap_with_spin_orbit_eV": 1.77, "magnetic_order": "none"}, "notes_on_the_results": {"notes": ["With 2% less and more volume (steps of 0.02 in ln V), and the shape and atoms relaxed, the pressure changes by +0.25 and −0.22 GPa, which is a bulk modulus of 12.0 GPa. Each 1% of volume changes a by 0.34%, b by 0.54% and c by 0.13%, and the angles too.", "The r²SCAN+rVV10 gap changes by −12 meV when squeezed and by +10 meV when stretched, so dE/d ln V is 0.55 eV and dE/dP is −46.1 meV per GPa.", "The gap stays direct, so the least direct gap has nearly the same slope.", "A slope of under 1 eV in the volume is within the method's error, so even its sign is unsure.", "The remaining notes are on the crystal's structure and ground state.", "The ground state's band edges weren't searched for again with spin–orbit coupling, so its gap with that may be too wide."]}, "run_times": {"this_property": ["r²SCAN+rVV10 relaxation in a fixed cell, 9 runs (74 atoms, 48 k-points): from 34 s (1 step) to 3.4 min (7 steps) on 16 vCPUs, summing to 12 min.", "r²SCAN+rVV10 single point with band energies, 3 runs (74 atoms, 12 k-points): from 38 s to 68 s (both of those: bands at 34 k-points) on 16 vCPUs (Intel Xeon), summing to 2.4 min.", "Together these used 3.9 vCPU-hours."]}}